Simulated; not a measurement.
{"property": "XPS core-level shifts at a defect", "host": "In₀.₅Ga₀.₅As, with In and Ga in alternate (001) planes (the real alloy is mostly random)", "formula": "InGaAs2", "space_group": "P-4m2", "defect": "Ga on a site of As", "symbol": "Ga_As(0)", "charge": 0, "series": ["Core-level shifts of the host's atoms around native defects in In₀.₅Ga₀.₅As, with In and Ga in alternate (001) planes (the real alloy is mostly random)"], "method": "Every value is calculated by DFT, and not measured, in the plane-wave PAW program VASP 6.6.1. The cell has 216 sites, on a lattice from r²SCAN in our DFT code, with one mean-value k-point, a cutoff of 410 eV, a finer grid for the density than usual and the PAW files As_GW, Ga_GW and In. The Ga that gets a hole has Ga_d_GW instead, whose d shell is in the valence, both with the hole and without, but not in the relaxation or the table of atoms. The In that gets a hole has In_d instead, whose d shell is in the valence, both with the hole and without, but not in the relaxation or the table of atoms. The start is the lowest state of this charge in an earlier search of many sites, shapes and spins, in r²SCAN and HSE06. Its relaxation is in the meta-GGA r²SCAN, as a closed shell. That state's bonds, charges and core levels are used to choose at most three atoms, within 5.5 Å of the defect. On that structure, r²SCAN, the screened hybrid HSE06 and the GGA PBEsol give each one's binding energy as the difference of two total energies (ΔSCF), without and with a whole core hole. Its electron leaves the cell, the valence electrons relax, and the atoms and the other core electrons are held. The hole has no spin, and there is no spin–orbit coupling. Such an energy holds a constant of the PAW file, so only its shift is given, from a reference in the same supercell. Our own code aligns each cell with the perfect one by its far atoms' core levels, and takes out the potential of a charged defect's images, as Kumagai and Oba's point charges (Phys. Rev. B 89, 195205) in the crystal's calculated static permittivity. Bader charges are from critic2, with the smooth valence density summed in the whole density's basins, so they can differ from all-electron ones. The warm-ups start from neutral atoms' density, which in a charged cell draws a harmless warning from VASP's mixer (BRMIX).", "definitions": "A positive shift is to a higher binding energy. It's that between two peaks of one sample, with one Fermi level, in the limit of few defects. A defect that moves the Fermi level also moves all the peaks together, which isn't counted. A charged defect's own potential is counted, with no screening by free carriers or by a nearby defect of the other sign. The initial-state part is from the Kohn–Sham core level in the ground state, and the screening part is the rest, which is negative where the electrons screen the hole better than at the reference. The final state is the one that an SCF with a closed shell reached, and there are no satellites, widths or intensities. Few atoms lie beside a dilute defect, so a shift doesn't show that its peak could be seen. A small v is a vacancy.", "lab_check": "This method missed its lab check, whose mark was a mean miss of 25%. On 36 shifts of a host's atom with one or two known bonds changed, r²SCAN's mean miss was 0.63 eV, or 56% of the measured shifts' mean size (59% in HSE06 and 52% in PBEsol). Of the 34 that were measured at 0.3 eV or more, it gave 33 the right sign and 1 almost no shift, but it gave the smaller shift of Si–H in silicon the wrong sign. All are lines of O, C, Si, Ge or As, so no metal's line was checked, and none was measured at a lone defect in a bulk crystal. They are of the same bond at a surface, at an interface or in a film, where its strain, screening and charge differ. Our shift was too large in 13 of the 14 where our defect was charged (mostly O–H), and too small in 15 of the 22 where it was neutral. On 6 shifts between two forms of a guest, mostly in heavily doped or implanted samples, r²SCAN's mean miss was 2.55 eV (89%), with every sign right. Most of that miss is from two shifts in SiO₂ between forms of opposite charge, which it made about 2.5 times too large.", "known_error": "In our tests in r²SCAN, a cell about twice as large moved 35 shifts at 16 charged defects by a mean 0.02 eV (1.5% of their mean size) and at most 0.08, and 12 shifts at 6 neutral ones by a mean 0.04 eV (6%) and at most 0.15, at a deep defect in silicon. A cutoff of 600 eV with harder PAW files for the light elements moved 20 shifts by a mean 0.01 eV (0.7%). Like atoms' core levels in the perfect cells differ by up to 0.04 eV, and mostly by under 0.01, so a shift of under 0.1 eV means little. Searching 47 defects again, with three times the random moves, found a state that was over 0.1 eV lower at 5 of their 154 stable charges (3%), all in oxides.", "notes": ["With one k-point, atoms that should be alike beside a deep defect in silicon can differ in their places and shifts, and the most shifted of them is the one given. This host's narrow gap probably gives it the same error.", "This PAW file for As freezes the shallow 3d shell that holds the hole, which can put its shifts off, above all beside O or F. "], "lines": [{"line": "Ga 2p", "atom": "Ga1", "which": "part of the defect itself, on no site of Ga's own or sharing one", "neighbours_in_r²SCAN": "2 Ga at 2.40 Å and 2 In at 2.74 to 2.75 Å", "Bader_charge_in_r²SCAN_e": -0.05, "against": "the line of Ga in the perfect crystal", "no_value": {"r²SCAN": "With the core hole, the far atoms feel about half of the usual charge or less, by a rough test of ours. So unless a filled defect level is only polarised, the valence band may have given the defect much of an electron, leaving a hole spread over the cell, whose energy this cell can't give."}}, {"line": "As 3d", "atom": "As10", "which": "of the As at and around the defect, the one with the largest initial-state shift, which is on or near a site of its own, 3.9 Å from the nearest part of the defect", "neighbours_in_r²SCAN": "2 Ga at 2.50 to 2.51 Å and 2 In at 2.68 to 2.74 Å", "Bader_charge_in_r²SCAN_e": -0.66, "against": "the line of As in the perfect crystal", "shift_eV": {"r²SCAN": 0.11, "HSE06": 0.14, "PBEsol": 0.09}, "agreement_between_methods": "The three methods don't settle the sign, as at least one is within 0.1 eV of zero. They span 0.05 eV, or 44% of their mean size.", "parts_in_r²SCAN_eV": {"initial_state": 0.27, "screening": -0.16}, "alignment_and_images_included_in_r²SCAN_eV": -0.01, "reference_sites_in_r²SCAN": [{"neighbours": "2 Ga at 2.48 Å and 2 In at 2.63 Å", "Bader_charge_e": -0.69}]}, {"line": "In 3d", "atom": "In5", "which": "the In whose bonds the defect changes most, or one of several such, which is on or near a site of its own, 2.7 Å from the nearest part of the defect", "neighbours_in_r²SCAN": "3 As at 2.61 to 2.74 Å and 1 Ga at 2.75 Å", "Bader_charge_in_r²SCAN_e": 0.54, "against": "the line of In in the perfect crystal", "note": "With the hole the far atoms feel only part of the charge that they do of a hole in the perfect crystal (73% in PBEsol). So some charge may have fallen towards that hole, or another final state may lie close by, and this shift is less sure.", "shift_eV": {"r²SCAN": -0.11, "HSE06": -0.05, "PBEsol": -0.14}, "agreement_between_methods": "The three methods don't settle the sign, as at least one is within 0.1 eV of zero. They span 0.09 eV, or 90% of their mean size.", "parts_in_r²SCAN_eV": {"initial_state": 0.13, "screening": -0.24}, "alignment_and_images_included_in_r²SCAN_eV": -0.01, "reference_sites_in_r²SCAN": [{"neighbours": "4 As at 2.63 Å", "Bader_charge_e": 0.71}]}], "structure_in_r²SCAN": {"shape": "One Ga lies 0.31 Å from a 4-fold site of As, with 2 Ga at 2.40 Å and 2 In at 2.74 to 2.75 Å.", "largest_force_eV_per_Å": 0.03, "triplet_above_the_closed_shell_at_this_structure_and_k_point_eV": 0.52, "nearest_and_most_shifted_atoms": {"columns": "atom, x, y and z (Å from the defect's middle), Bader charge (e), and initial-state shift (eV; As 3d, Ga 2p and In 3d) from its own site in the perfect crystal, or for one of the defect's own atoms from its reference. The initial-state shifts of Ga and In are rough here, with the d shell frozen, which has moved them by up to 0.6 eV, or more than their size", "rows": ["Ga1 0.000 0.000 0.000 -0.05 -0.62", "Ga2 -0.001 2.139 -1.083 +0.47 -0.58", "Ga3 0.002 -2.145 -1.076 +0.48 -0.57", "In4 1.780 0.000 2.088 +0.54 +0.19", "In5 -1.781 0.001 2.091 +0.54 +0.20", "As6 -2.064 -2.123 -2.464 -0.69 -0.09", "As7 2.067 -2.123 -2.464 -0.69 -0.09", "As8 2.068 2.136 -2.468 -0.69 -0.09", "As9 -2.068 2.137 -2.471 -0.69 -0.09", "As10 -3.881 0.001 0.327 -0.66 +0.27", "As11 3.883 0.001 0.328 -0.66 +0.27", "As12 0.001 4.211 0.271 -0.69 -0.08", "As13 0.001 -4.214 0.275 -0.69 -0.08", "In14 -2.068 0.005 -4.007 +0.71 -0.03", "In15 2.071 0.006 -4.006 +0.71 -0.03", "As16 2.059 2.134 3.568 -0.69 +0.00"]}, "primitive_cell_Å": ["4.1530 0.0000 0.0000", "0.0000 4.1530 0.0000", "0.0000 0.0000 5.9224"], "supercell_matrix": [[3, -3, 0], [3, 3, 0], [0, 0, 3]], "nearest_image_Å": 17.6}, "run_times": ["r²SCAN relaxation in VASP, with core levels and a triplet's single point (216 atoms): 2,032 s on 16 vCPUs (AMD EPYC).", "r²SCAN relaxation of the perfect cell in VASP, with core levels (216 atoms): 1,506 s on 16 vCPUs (AMD EPYC).", "r²SCAN single point in VASP, and its Bader charges in critic2, 2 runs (216 atoms): 931 to 1,214 s each on 16 vCPUs (AMD EPYC, Intel Xeon).", "r²SCAN single points without a core hole and with each, in VASP, from a semilocal warm-up, 6 runs (216 atoms): 770 to 3,562 s each on 16 vCPUs (AMD EPYC).", "HSE06 single point without a core hole, in VASP, from a semilocal warm-up, 4 runs (216 atoms): 2,157 to 3,709 s each on 16 vCPUs (AMD EPYC).", "HSE06 single point with a core hole, in VASP, from a semilocal warm-up, 4 runs (216 atoms): 1,711 to 3,336 s each on 16 vCPUs (AMD EPYC).", "PBEsol single points without a core hole and with each, in VASP, from a semilocal warm-up, 4 runs (216 atoms): 579 to 1,661 s each on 16 vCPUs (AMD EPYC).", "PBEsol single point without a core hole, in VASP, from a semilocal warm-up (216 atoms): 262 s on 16 vCPUs (AMD EPYC)."]}